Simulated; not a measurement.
{"series": "XPS lines: the dangling bond left at site 162 in a stack of Si₃N₄ on the polar faces of Al₀.₂₅Ga₀.₇₅N, and in stacks of the same bonding, by the channel's share of Al", "what_changes": "the channel's share of Al. The atom with the hole differs too, as each member says", "about": "These values are gathered from the members' own records, and the series may have further members that aren't given here. A pair of members is compared in the methods that have both. The methods disagree on it if two put it in opposite orders, each by more than any stated margin, and it's otherwise too close to tell if one is within that margin. Signs are counted likewise. A percentage is null where the mean size is within the margin. Agreement between methods doesn't show that they're right.", "quantities": [{"quantity": "the change that the defect makes in an atom's N 1s binding energy, in eV, with the defect in charge −1", "methods_and_checks": [{"for": ["0%: a dangling bond on N, backed by three Ga (built at H162), 0.8 Å into the GaN from interface 2: N15, 0.0 Å from the defect's centre, with bonds to three Ga"], "about": "XPS binding energies by ΔSCF in VASP 6.6.1, with plane waves to 420 eV and PAW potentials, in the screened hybrid HSE06, the meta-GGA r²SCAN and the GGA PBEsol, each self-consistent. A binding energy is the total energy with one core electron taken from one atom, less the ground state's, with the atoms held. The valence electrons relax about the hole. The hole is spherical and has no spin, and the other core electrons are frozen, so there are no multiplets, spin–orbit splittings, satellites or widths. The structures were relaxed beforehand in our DFT code's HSE06. The runs have the one k-point (¼, ¼, ¼). The electron leaves the cell, and the hole's periodic images are removed by this study's own solution of Komsa and Pasquarello's model, with the layers' calculated optical permittivities. That leaves a lone hole at its nearest interface, with the thick layer on each side going on for ever, and with any layer of under 8.5 Å between them as it is. No layer has free carriers. The defect has the lowest form that a search found near its site, from starts that were built by rule or proposed by learned potentials. It's named as it was built, and its bonds show what it became. Only a few of the added and near atoms have a hole. Most near ones were picked for a bond to an added atom or for the largest change of their potential in our DFT code, so they aren't typical. Each charge has the spin that a search for lower electronic states found in our DFT code, and keeps it with the hole. Of the charges that stayed at the defect, those given are up to three that HSE06 has lowest as the Fermi level crosses the gap of GaN, with the one at its top, and the neutral one of a bare O vacancy. None under −4 was tried, and those over +4 only for some impurities and added protons. The defect's own images are removed by that model too, with static permittivities, and its cell is lined up with the clean stack at the far atoms. Each binding energy is calculated as a difference from the same line in a gas, and put on an absolute scale by the measured N 1s at 405.56 eV in NH₃ (as given in Huang, J. Chem. Theory Comput., 20, 7990, 2024). A shift uses no measured value. The valence edge of GaN is its bulk's, at the layer's middle in the clean stack, in each functional's own bands, and a crystal's includes spin–orbit coupling. Its distance from this cell's last filled level is our DFT code's, with r²SCAN's for PBEsol. A measurement from the Fermi level is higher by that level's height over the edge. Against measurements, this study's HSE06 values (r²SCAN's at metals) were off on average by 0.32 eV (28.4%) in 55 shifts of atoms at interfaces or defects (with the right sign in 50 of the 51 of 0.3 eV or more), 0.33 eV (12.1%) in 16 shifts between layers (with the right sign in 16 of the 16 of 0.3 eV or more) and 0.42 eV (42% of a typical shift of 1 eV) in 38 lines counted from another element's or from a metal's Fermi level. Our marks are 25% with nine right signs in ten for each of the first two groups, and 0.5 eV for the third. By those, the first misses. Without GeO₂'s values, whose miss led us to change Ge's PAW file, the first group was 0.29 eV (26.6%) off, and the first misses. 49 more measured values have no calculated one. A measured peak's assignment to a bonding is itself often inferred, and some were measured on another shell, as Ga's and Ge's 3d. As a test of the frozen core, HSE06's shifts between gas molecules were set against all-electron ΔSCF in PySCF: N 1s was, on average over 5 shifts, 0.07 eV (2%) off. Each value is one atom's, in one small model, and atoms of one bonding differ by a few tenths of an eV in a glass. The core is frozen but for the hole."}, {"for": ["25%: a dangling bond on N, backed by two Al and one Ga (built at H162), 0.9 Å into the Al₀.₂₅Ga₀.₇₅N from interface 2: N15, 0.0 Å from the defect's centre, with bonds to two Al and one Ga"], "about": "XPS binding energies by ΔSCF in VASP 6.6.1, with plane waves to 420 eV and PAW potentials, in the screened hybrid HSE06, the meta-GGA r²SCAN and the GGA PBEsol, each self-consistent. A binding energy is the total energy with one core electron taken from one atom, less the ground state's, with the atoms held. The valence electrons relax about the hole. The hole is spherical and has no spin, and the other core electrons are frozen, so there are no multiplets, spin–orbit splittings, satellites or widths. The structures were relaxed beforehand in our DFT code's HSE06. The runs have the one k-point (¼, ¼, ¼). The electron leaves the cell, and the hole's periodic images are removed by this study's own solution of Komsa and Pasquarello's model, with the layers' calculated optical permittivities. That leaves a lone hole at its nearest interface, with the thick layer on each side going on for ever, and with any layer of under 8.5 Å between them as it is. No layer has free carriers. The defect has the lowest form that a search found near its site, from starts that were built by rule or proposed by learned potentials. It's named as it was built, and its bonds show what it became. Only a few of the added and near atoms have a hole. Most near ones were picked for a bond to an added atom or for the largest change of their potential in our DFT code, so they aren't typical. Each charge has the spin that a search for lower electronic states found in our DFT code, and keeps it with the hole. Of the charges that stayed at the defect, those given are up to three that HSE06 has lowest as the Fermi level crosses the gap of Al₀.₂₅Ga₀.₇₅N, with the one at its top, and the neutral one of a bare O vacancy. None under −4 was tried, and those over +4 only for some impurities and added protons. The defect's own images are removed by that model too, with static permittivities, and its cell is lined up with the clean stack at the far atoms. Each binding energy is calculated as a difference from the same line in a gas, and put on an absolute scale by the measured N 1s at 405.56 eV in NH₃ (as given in Huang, J. Chem. Theory Comput., 20, 7990, 2024). A shift uses no measured value. The valence edge of Al₀.₂₅Ga₀.₇₅N is its bulk's, at the layer's middle in the clean stack, in each functional's own bands, and a crystal's includes spin–orbit coupling. Its distance from this cell's last filled level is our DFT code's, with r²SCAN's for PBEsol. A measurement from the Fermi level is higher by that level's height over the edge. Against measurements, this study's HSE06 values (r²SCAN's at metals) were off on average by 0.32 eV (28.4%) in 55 shifts of atoms at interfaces or defects (with the right sign in 50 of the 51 of 0.3 eV or more), 0.33 eV (12.1%) in 16 shifts between layers (with the right sign in 16 of the 16 of 0.3 eV or more) and 0.42 eV (42% of a typical shift of 1 eV) in 38 lines counted from another element's or from a metal's Fermi level. Our marks are 25% with nine right signs in ten for each of the first two groups, and 0.5 eV for the third. By those, the first misses. Without GeO₂'s values, whose miss led us to change Ge's PAW file, the first group was 0.29 eV (26.6%) off, and the first misses. 49 more measured values have no calculated one. A measured peak's assignment to a bonding is itself often inferred, and some were measured on another shell, as Ga's and Ge's 3d. As a test of the frozen core, HSE06's shifts between gas molecules were set against all-electron ΔSCF in PySCF: N 1s was, on average over 5 shifts, 0.07 eV (2%) off. Each value is one atom's, in one small model, and atoms of one bonding differ by a few tenths of an eV in a glass. The core is frozen but for the hole."}], "members": [{"member": "0%: a dangling bond on N, backed by three Ga (built at H162), 0.8 Å into the GaN from interface 2: N15, 0.0 Å from the defect's centre, with bonds to three Ga", "HSE06": -2.67, "r²SCAN": -2.6, "PBEsol": -2.43}, {"member": "25%: a dangling bond on N, backed by two Al and one Ga (built at H162), 0.9 Å into the Al₀.₂₅Ga₀.₇₅N from interface 2: N15, 0.0 Å from the defect's centre, with bonds to two Al and one Ga", "HSE06": -2.97, "r²SCAN": -2.93, "PBEsol": -2.74}], "agreement": {"margin": 0.1, "all methods": {"on_each_member's_sign": {"agree": 2, "disagree": 0}, "on_each_pair's_order": {"agree": 1, "disagree": 0}}, "r²SCAN against HSE06": {"on_each_member's_sign": {"agree": 2, "disagree": 0}, "on_each_pair's_order": {"agree": 1, "disagree": 0}, "mean_difference": 0.055, "mean_absolute_difference_as_percent_of_the_mean_size": 2.0, "mean_absolute_difference_in_changes_between_members_as_percent_of_their_mean_size": 10.0}, "PBEsol against HSE06": {"on_each_member's_sign": {"agree": 2, "disagree": 0}, "on_each_pair's_order": {"agree": 1, "disagree": 0}, "mean_difference": 0.235, "mean_absolute_difference_as_percent_of_the_mean_size": 8.3, "mean_absolute_difference_in_changes_between_members_as_percent_of_their_mean_size": 3.3}}}]}